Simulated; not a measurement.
{"material": "amorphous C₆₇H₂₄Si₉ at 2.157 g/cm³", "family": "covalent amorphous films", "design": {"base": "C", "second": "H", "second_percent": 24, "third": "Si", "third_percent": 9, "fourth": null, "fourth_percent": 0, "packing": 79}, "nominal_atomic_percent": {"C": 67.0, "H": 24.0, "Si": 9.0}, "method": "One cell of this glass, which learned potentials quenched from the melt and DFT then relaxed. One cell's values scatter about the glass's. Springs hindered gas molecules from forming while it was hot, and where there is Si they also hinder any O from bonding to C or H. The density is an input. So fast a quench leaves far more dangling bonds than a real film has, and the composition may really crystallise or unmix. VASP then calculated the cells in r²SCAN+rVV10 at one k-point, without spin. A cell counts as relaxed if no force is over 0.15 eV/Å. A learned potential proposes how the ions follow a strain or a field, and directions in which it slides are pinned. That can leave one cell's modulus a fifth too high. The moduli are Voigt's averages, an upper bound. Neighbours are counted within 0.4 Å of the sum of their covalent radii but not across four-membered rings, and their means are over the atoms other than hydrogen. The mean bond length averages each kind of bond's median, and leaves out bonds to hydrogen. The formation energy is from the elements' crystals and molecules, whose runs had their own cutoff and k-meshes, with no correction. The electrons' responses are plain r²SCAN's. The spectrum is of independent electrons on a finer mesh, with the empty bands raised by HSE06's shift. The index is at 633 nm, from ε∞ in a finite field, with that spectrum's dispersion. A defect's absorption can pull a cell's index below √ε∞.", "check_against_measurements": {"summary": "Against measurements on deposited films, at their measured densities, this method's mean error, and its root-mean-square error in a change, were: Young's modulus 15% high and 31% (9 cases, and 4 with no value); index 31% high and 76% (10 cases, and 7 with no value); dielectric constant κ 4% low and 23% (13 cases, and 1 with no value). Over amorphous materials of all sorts, they were 1% high and 2% for 50 bond lengths, and 1% high and 13% for 53 coordination numbers. The index did no better than predicting no change. No formation energy or thermal conductivity was compared.", "properties": {"Young's modulus": {"bar": "missed, with an error in a change of 31%, against a bar of 22% and 143% for predicting no change", "least_change_taken_as_resolved": "37%"}, "dielectric constant κ": {"bar": "missed, with an error in a change of 23%, against a bar of 15% and 40% for predicting no change", "least_change_taken_as_resolved": "27%"}, "mean bond length": {"bar": "missed, with an error in a change of 2.7% among films, against a bar of 2% and 22% for predicting no change", "least_change_taken_as_resolved": "4%"}, "mean coordination number": {"bar": "missed, with an error in a change of 13% (15% among films), against a bar of 10% and 69% for predicting no change", "least_change_taken_as_resolved": "17%"}}, "failed": {"refractive index": "an error in a change of 76%, against a bar of 3.5% and 18% for predicting no change"}}, "atoms_in_the_cell": {"C": 79, "H": 28, "Si": 10}, "density_g_per_cm3": 2.157, "youngs_modulus_gpa": 167.194, "mean_coordination": 3.371, "mean_bond_length_angstrom": 1.584, "formation_energy_ev_per_atom": 0.305, "pressure_gpa": 3.099, "bulk_modulus_gpa": 117.158, "shear_modulus_gpa": 66.233, "failures": [], "structure_from_the_learned_potential": {"cubic_cell_side_angstrom": 9.894, "positions_angstrom": {"C": [[1.201, 9.492, 2.426], [8.236, 2.595, 6.158], [5.145, 4.832, 2.58], [3.335, 5.182, 9.808], [9.066, 8.74, 9.568], [0.415, 8.317, 8.935], [7.792, 3.7, 8.778], [7.012, 9.787, 9.557], [6.675, 4.461, 8.126], [8.788, 0.308, 3.154], [0.744, 9.09, 1.222], [9.79, 3.812, 3.325], [7.492, 4.461, 2.811], [6.658, 6.003, 8.504], [8.034, 1.018, 4.265], [7.71, 3.462, 0.261], [3.64, 7.918, 0.963], [3.142, 2.8, 0.462], [4.775, 2.783, 5.13], [6.693, 4.421, 6.547], [5.492, 9.16, 2.97], [8.277, 9.811, 1.827], [4.229, 0.696, 4.259], [1.307, 8.076, 0.227], [5.663, 0.862, 7.634], [8.74, 3.836, 2.426], [5.84, 9.017, 1.642], [5.356, 4.882, 6.205], [3.702, 9.37, 4.45], [9.748, 4.546, 4.526], [0.266, 3.772, 0.424], [3.247, 3.902, 9.404], [2.765, 1.492, 0.13], [2.739, 8.224, 9.838], [8.579, 8.801, 6.721], [4.053, 6.985, 3.325], [3.359, 8.933, 8.732], [2.104, 6.671, 6.707], [5.461, 7.198, 6.769], [0.74, 4.392, 5.577], [3.217, 5.804, 6.355], [6.397, 3.244, 0.983], [6.295, 4.176, 2.16], [4.577, 8.338, 3.797], [0.902, 9.321, 7.903], [8.755, 1.545, 5.416], [5.528, 0.671, 3.482], [6.158, 2.424, 5.044], [6.869, 6.981, 7.213], [4.731, 9.127, 9.27], [0.082, 0.967, 6.075], [3.73, 4.424, 2.263], [5.733, 0.012, 8.826], [3.324, 6.912, 1.98], [8.729, 5.674, 4.586], [4.44, 3.972, 5.739], [6.655, 1.337, 4.274], [1.986, 6.212, 1.819], [7.012, 3.149, 5.883], [5.221, 6.036, 3.311], [9.561, 9.878, 7.166], [1.985, 3.55, 5.604], [4.856, 8.539, 0.692], [2.361, 2.208, 4.958], [9.29, 9.326, 0.915], [0.316, 0.192, 3.34], [6.987, 9.682, 1.161], [4.683, 6.095, 6.497], [3.21, 5.497, 1.344], [6.464, 6.342, 3.869], [3.115, 4.452, 5.901], [7.788, 8.517, 9.02], [0.95, 6.71, 0.876], [7.725, 8.191, 7.569], [3.734, 1.925, 4.781], [8.864, 3.518, 1.051], [3.446, 3.072, 1.771], [2.529, 9.047, 5.251], [7.543, 5.494, 3.728]], "H": [[3.277, 3.673, 8.344], [5.667, 6.232, 8.9], [9.017, 0.589, 7.914], [3.363, 2.278, 2.496], [2.246, 9.367, 2.683], [5.708, 4.071, 8.45], [8.616, 8.512, 5.673], [3.395, 5.982, 9.084], [6.42, 2.192, 1.305], [4.726, 0.742, 7.092], [5.08, 8.208, 6.843], [9.289, 6.607, 4.386], [0.552, 3.022, 9.58], [0.233, 7.394, 8.368], [0.08, 6.899, 1.516], [7.65, 0.741, 9.284], [0.775, 3.216, 3.107], [2.988, 0.781, 0.921], [5.543, 3.337, 0.326], [7.394, 6.668, 1.26], [6.488, 0.661, 6.948], [5.76, 1.913, 7.918], [1.58, 5.799, 2.735], [5.394, 1.317, 2.602], [6.632, 7.236, 4.449], [1.064, 3.827, 1.153], [3.212, 4.53, 3.229], [5.157, 8.04, 4.694]], "Si": [[7.86, 6.647, 9.755], [0.506, 5.621, 7.053], [0.125, 5.503, 9.497], [1.314, 0.589, 4.839], [2.141, 7.177, 4.723], [1.23, 2.244, 7.036], [9.133, 3.327, 7.59], [8.096, 5.762, 6.354], [2.371, 8.47, 7.078], [2.211, 0.719, 8.525]]}}, "structure_relaxed_by_dft": {"cubic_cell_side_angstrom": 9.894, "positions_angstrom": {"C": [[1.228, 9.533, 2.399], [8.207, 2.559, 6.199], [5.118, 4.849, 2.606], [3.311, 5.205, 9.815], [9.109, 8.766, 9.539], [0.448, 8.314, 8.907], [7.8, 3.694, 8.817], [7.033, 9.742, 9.514], [6.666, 4.434, 8.165], [8.789, 0.308, 3.14], [0.782, 9.132, 1.188], [9.773, 3.813, 3.388], [7.466, 4.46, 2.848], [6.641, 5.986, 8.533], [8.027, 1.016, 4.258], [7.713, 3.467, 0.297], [3.648, 7.91, 0.961], [3.154, 2.817, 0.462], [4.761, 2.798, 5.137], [6.673, 4.401, 6.613], [5.509, 9.179, 2.974], [8.287, 9.821, 1.784], [4.21, 0.753, 4.204], [1.326, 8.088, 0.207], [5.695, 0.749, 7.551], [8.715, 3.838, 2.467], [5.847, 9.018, 1.645], [5.337, 4.87, 6.27], [3.715, 9.422, 4.438], [9.727, 4.547, 4.567], [0.271, 3.764, 0.48], [3.237, 3.924, 9.401], [2.856, 1.483, 0.1], [2.758, 8.225, 9.821], [8.594, 8.744, 6.694], [4.022, 7.022, 3.362], [3.376, 8.9, 8.695], [2.069, 6.71, 6.596], [5.461, 7.195, 6.765], [0.712, 4.373, 5.658], [3.197, 5.815, 6.355], [6.385, 3.266, 1.002], [6.27, 4.186, 2.187], [4.591, 8.366, 3.829], [0.914, 9.319, 7.873], [8.717, 1.52, 5.438], [5.532, 0.719, 3.45], [6.15, 2.429, 5.062], [6.856, 6.951, 7.257], [4.749, 9.076, 9.233], [0.06, 0.948, 6.084], [3.712, 4.448, 2.273], [5.76, 9.817, 8.766], [3.306, 6.937, 1.994], [8.714, 5.68, 4.618], [4.434, 3.98, 5.775], [6.642, 1.352, 4.272], [1.972, 6.242, 1.821], [6.991, 3.137, 5.924], [5.196, 6.058, 3.346], [9.555, 9.835, 7.144], [1.99, 3.607, 5.575], [4.865, 8.532, 0.696], [2.331, 2.271, 4.973], [9.327, 9.386, 0.865], [0.313, 0.216, 3.312], [7.009, 9.664, 1.14], [4.66, 6.094, 6.539], [3.181, 5.513, 1.356], [6.45, 6.372, 3.88], [3.098, 4.464, 5.907], [7.831, 8.514, 9.006], [0.947, 6.73, 0.86], [7.742, 8.152, 7.562], [3.714, 1.972, 4.757], [8.857, 3.501, 1.107], [3.449, 3.085, 1.766], [2.523, 9.119, 5.227], [7.522, 5.503, 3.762]], "H": [[3.28, 3.701, 8.337], [5.646, 6.205, 8.937], [8.994, 0.523, 7.899], [3.435, 2.27, 2.475], [2.275, 9.428, 2.665], [5.707, 4.028, 8.5], [8.616, 8.456, 5.641], [3.385, 6.006, 9.084], [6.392, 2.208, 1.306], [4.774, 0.597, 6.982], [5.103, 8.219, 6.752], [9.261, 6.614, 4.389], [0.57, 2.992, 9.657], [0.254, 7.38, 8.361], [0.069, 6.93, 1.491], [7.643, 0.719, 9.227], [0.719, 3.144, 3.205], [3.072, 0.777, 0.903], [5.544, 3.385, 0.331], [7.477, 6.65, 1.285], [6.557, 0.585, 6.898], [5.736, 1.807, 7.848], [1.555, 5.832, 2.738], [5.44, 1.343, 2.551], [6.633, 7.277, 4.444], [1.064, 3.831, 1.224], [3.173, 4.541, 3.231], [5.17, 8.05, 4.723]], "Si": [[7.897, 6.59, 9.759], [0.511, 5.628, 7.085], [0.157, 5.478, 9.501], [1.304, 0.631, 4.828], [2.102, 7.264, 4.654], [1.176, 2.183, 7.069], [9.138, 3.342, 7.595], [8.102, 5.736, 6.387], [2.387, 8.491, 7.026], [2.217, 0.728, 8.542]]}}, "run_times": ["melt and quenches on learned NEPs in LAMMPS, and an anneal on PET-MAD-S 1.6, 6 runs (117 to 124 atoms): 13,818 to 15,142 s each on 4 vCPUs (AMD EPYC).", "r²SCAN+rVV10 relaxation in VASP, 6 runs (117 to 124 atoms): 324 to 646 s each on 16 vCPUs (AMD EPYC, Intel Xeon).", "r²SCAN response to a field in VASP, with no result, 3 runs: 66 to 2,781 s each on 16 vCPUs (AMD EPYC).", "r²SCAN+rVV10 elastic constants in VASP, 6 runs (117 to 124 atoms): 696 to 1,193 s each on 16 vCPUs (AMD EPYC, Intel Xeon).", "HSE06 levels in VASP, 4 runs (118 to 124 atoms): 102 to 565 s each on 16 vCPUs (AMD EPYC, Intel Xeon).", "r²SCAN optical spectrum in VASP, 4 runs (118 to 124 atoms): 327 to 564 s each on 16 vCPUs (AMD EPYC, Intel Xeon).", "r²SCAN response to a field in VASP (124 atoms): 2,025 s on 16 vCPUs (AMD EPYC).", "r²SCAN+rVV10 force constants in VASP (124 atoms): 1,034 s on 16 vCPUs (AMD EPYC)."]}